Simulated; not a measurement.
{"formula": "LaRhGe2", "space_group": "Cmcm", "property": "electron–phonon coupling and superconductivity", "method": {"name": "Harmonic phonons and their coupling to the electrons by linear response in r²SCAN, without spin–orbit coupling, and then the isotropic Eliashberg equations, with an assumed μ* of 0.13, the conventional value (arXiv:cond-mat/9604124), which we take at the phonons' root mean square energy", "program": "dft", "known_error": "In our tests on 39 superconductors it gave 0.3 to 5.5 times the measured transition temperature, and typically 1.3 times, on 20 its λ was typically 1.5 times the value inferred from experiment, and a few metals that hardly superconduct, or don't, got transitions of up to 12 K."}, "notes": ["The mesh of phonons stands for a supercell 13 Å wide. The electrons' smearing of 0.4 eV, with which the phonons were calculated, can hide a weak charge-density wave. For the sums over the Fermi surface, the phonons and their coupling were interpolated onto a much denser mesh.", "Our own script gets the gap at 0 K, which is Δ and not 2Δ, from the isotropic transition by Mitrović's fit, the coherence length from that gap, and the penetration depth from λ and the plasma energy, as means over directions for a crystal without defects."], "caution": "The crystal's structure or ground state is in some doubt; see the notes after the results.", "structure": {"cell": {"a": 4.403, "b": 17.262, "c": 4.356}, "sites": [["La", "4c", 0, 0.1083, 0.25], ["Rh", "4c", 0, 0.3189, 0.25], ["Ge", "4c", 0, 0.4586, 0.25], ["Ge", "4c", 0, 0.7499, 0.25]], "relaxed_in": "r²SCAN", "starting_structure": "a calculated one from the Materials Project"}, "values": {"electron_phonon_coupling_lambda": 0.58, "lambda_by_the_element_that_moves": {"La": 0.17, "Rh": 0.14, "Ge": 0.28}, "three_lowest_branches_share_of_lambda_percent": 25, "most_strongly_coupled_share_of_the_zone_that_gives_half_of_lambda_percent": 45, "superconducting_temperature_K": 1.8, "superconducting_temperature_at_other_mu_star_K": {"0.10": 2.7, "0.16": 1.1}, "superconducting_temperature_anisotropic_K": 1.9, "superconducting_temperature_by_mcmillans_formula_K": 2.0, "superconducting_temperature_by_allen_and_dynes_formula_K": 2.1, "superconducting_gap_meV": 0.28, "gap_spread_percent": 34, "london_penetration_depth_nm": 54, "coherence_length_nm": 300, "sommerfeld_coefficient_with_phonon_enhancement_mJ_per_K2_per_mol_of_formula_units": 6.5, "states_of_both_spins_at_fermi_level_per_eV_per_atom": 0.43, "plasma_energy_eV": 4.6, "root_mean_square_fermi_speed_1e6_m_per_s": 0.62, "coupling_weighted_logarithmic_mean_phonon_energy_meV": 12, "coupling_weighted_root_mean_square_phonon_energy_meV": 15, "lambda_times_mean_square_phonon_energy_meV2": 130, "phonon_energy_below_which_half_of_lambda_lies_meV": 12, "highest_phonon_energy_meV": 31}, "ground_state": {"method": "r²SCAN", "program": "dft", "energy_above_hull_meV_per_atom": 0, "magnetic_order": "none"}, "notes_on_the_results": {"notes": ["The anisotropic transition temperature is from equations that let the gap vary over the Fermi surface, and follow the density of states away from the Fermi level. At a quarter of that temperature, the middle 90% of the states at the Fermi level have gaps of 0.24 to 0.34 meV, a spread of 34% of their mean.", "With an eighth of the points on the mesh for the Fermi surface, λ comes out 8% higher, and the transition 0.6 K higher. That is usually mostly the coarser mesh's own error, and no error bar. The full mesh's density of states is within 3% of the converged one. The phonons' own mesh wasn't refined. The phonons were calculated directly at none of the wavevectors that would double the primitive cell, so an instability there could be missed.", "The remaining notes are on the crystal's structure and ground state.", "Learned potentials relaxed some other structures of this formula and put them higher, and DFT didn't calculate them, so one may still be lower."]}, "run_times": {"this_property": ["r²SCAN single point, 2 runs (8 atoms): 10 s (64 k-points) and 27 s (512 k-points) on 4 vCPUs (AMD EPYC).", "r²SCAN relaxation (8 atoms, 280 k-points, 4 steps): 11 s on 16 vCPUs (AMD EPYC).", "r²SCAN DFPT electron–phonon coupling with its ground state, Boltzmann resistivity and Eliashberg equations (8 atoms, 405 k-points, 15-point q-mesh, 7,680-point fine k- and q-mesh): 1.9 h on 60 vCPUs (Intel Xeon).", "Together these used 114 vCPU-hours."]}}